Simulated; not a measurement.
{"material": "amorphous Hf₀.₆Sn₀.₄O₂ on GaN", "family": "amorphous insulators on GaN and silicon carbide", "design": {"channel": "GaN", "host": "Hf", "guest": "Sn", "share": 0.4, "nitrogen": 0}, "what": "one cell of amorphous Hf₀.₆Sn₀.₄O₂", "formula": "Hf21Sn14O70", "method": "Quenched from the melt with the learned potential PET-MAD, which also gave the vibrations, and relaxed with its cell in r²SCAN (our DFT code). The gap with vibrations is from one snapshot, so its difference from the gap at rest is noisy. A gap is at Γ. It passes over one filled level for every 20 anions, and up to as many empty ones that are spread over fewer than ten atoms. The optical permittivity is from r²SCAN in VASP.", "check_against_measurements": {"summary": "Barriers for holes were compared with 18 photoemission values from three groups, mostly of simple oxides on GaN. A change of insulator within one group's values was 0.63 eV off, against 1.03 eV for predicting no change, but among the metal oxides alone it was hardly better than predicting no change. Barriers for electrons failed the same check (1.6 eV off, no better than no change), and oxynitrides, the interface's own dipole and the other properties are unchecked.", "properties": {"barrier for holes": {"bar": "missed, with an error in a change of 0.63 eV, where 0.5 was allowed and predicting no change gives 1.03", "least_change_taken_as_resolved": "0.65 eV"}}, "failed": {"barrier for electrons": "an error in a change of 1.63 eV, against a bar of 0.50 and 1.60 for predicting no change"}}, "known_limit": "Against 12 measured cases on GaN and SiC, ten of this method's conduction edges were within about 0.8 eV, as often high as low. MgO's was about 3 eV too low, and that of an oxide of Al and Ti 1.5 eV too high. So a change in the barrier for electrons between insulators was no better than predicting none.", "caveats": ["By our own rule, a cell is partly crystallised if its cations' strongest Bragg peak is over half a perfect crystal's. Glassy ones have 0.15 to 0.4 of it, and some lie between.", "The hybrid's gaps of these glasses can miss those of real films by about 2 eV either way. Silica's is 9.9 eV against a measured 8.9 (Afanas'ev and Stesmans, 2000), and MgO's barriers on GaN are 2.3 eV for holes and 0.1 for electrons, against a measured 1.2 and 2.8 (Supardan and colleagues, 2019)."], "quench_ps": 13.8, "partly_crystallised": false, "density_g_cm3": 7.574, "optical_permittivity_zz": 3.902, "gap_ev": {"r2scan": 2.949, "hse06": 3.989, "dielectric_dependent_pbe0": 4.796, "dielectric_dependent_pbe0_with_vibrations": 4.47}, "cations": {"Hf": {"anions_around": 6.571, "median_bond_angstrom": 2.124}, "Sn": {"anions_around": 5.214, "median_bond_angstrom": 2.039}}, "largest_force_left_ev_angstrom": 0.065, "structure_from_learned_potential": {"lattice_angstrom": [[11.261, 0.0, 0.0], [0.0, 11.261, 0.0], [0.0, 0.0, 11.261]], "sites_fractional": [["O", 0.4166, 0.1334, 0.5115], ["Hf", 0.154, 0.8481, 0.5766], ["Sn", 0.3885, 0.5711, 0.501], ["O", 0.5001, 0.4415, 0.5347], ["Hf", 0.0148, 0.3896, 0.8631], ["Hf", 0.1155, 0.219, 0.6264], ["O", 0.1707, 0.9675, 0.0335], ["O", 0.7901, 0.1186, 0.4457], ["O", 0.9648, 0.0071, 0.2638], ["O", 0.3703, 0.3438, 0.3321], ["O", 0.2964, 0.5496, 0.6505], ["O", 0.4639, 0.7267, 0.5073], ["O", 0.7369, 0.6234, 0.0018], ["Sn", 0.3773, 0.7976, 0.2291], ["O", 0.1938, 0.3366, 0.8949], ["Sn", 0.7832, 0.215, 0.9765], ["Hf", 0.0889, 0.074, 0.8762], ["Sn", 0.54, 0.8651, 0.7596], ["Hf", 0.1745, 0.6212, 0.2988], ["Hf", 0.8821, 0.2714, 0.4841], ["O", 0.5149, 0.703, 0.843], ["O", 0.8019, 0.6751, 0.2242], ["O", 0.7941, 0.8671, 0.4464], ["O", 0.0554, 0.1945, 0.0198], ["O", 0.3791, 0.3478, 0.0718], ["Hf", 0.6951, 0.6656, 0.8337], ["Sn", 0.0303, 0.73, 0.8404], ["O", 0.1265, 0.9583, 0.4376], ["O", 0.1919, 0.7486, 0.9231], ["Sn", 0.4895, 0.2861, 0.4547], ["O", 0.2881, 0.249, 0.6782], ["O", 0.9848, 0.272, 0.3238], ["O", 0.7851, 0.3994, 0.3972], ["O", 0.839, 0.4648, 0.1857], ["O", 0.1093, 0.4411, 0.7182], ["Sn", 0.3471, 0.9925, 0.9856], ["O", 0.177, 0.7018, 0.4724], ["Hf", 0.1594, 0.3378, 0.3586], ["Sn", 0.9996, 0.1573, 0.1875], ["O", 0.035, 0.5241, 0.364], ["O", 0.1063, 0.7023, 0.6858], ["O", 0.6512, 0.2084, 0.8554], ["O", 0.6024, 0.244, 0.3288], ["Sn", 0.2907, 0.0366, 0.4174], ["Hf", 0.3047, 0.4154, 0.7705], ["O", 0.9748, 0.8646, 0.5722], ["O", 0.9305, 0.6049, 0.5403], ["O", 0.5582, 0.7652, 0.2588], ["O", 0.6433, 0.3093, 0.0635], ["Hf", 0.7138, 0.3346, 0.2333], ["O", 0.6142, 0.2423, 0.5908], ["O", 0.3166, 0.936, 0.5723], ["O", 0.4732, 0.3515, 0.8133], ["O", 0.0533, 0.3569, 0.5204], ["O", 0.854, 0.7515, 0.7687], ["Hf", 0.3452, 0.0721, 0.6948], ["O", 0.4837, 0.5954, 0.0791], ["Hf", 0.1886, 0.3378, 0.0703], ["Sn", 0.5021, 0.2649, 0.964], ["O", 0.657, 0.7757, 0.65], ["O", 0.9868, 0.1296, 0.5407], ["O", 0.6779, 0.8667, 0.8769], ["Hf", 0.9183, 0.5815, 0.0706], ["O", 0.1607, 0.0442, 0.6893], ["O", 0.2754, 0.673, 0.1205], ["O", 0.9647, 0.7672, 0.0066], ["O", 0.6843, 0.5165, 0.7525], ["O", 0.2035, 0.1918, 0.4511], ["O", 0.8279, 0.2063, 0.1477], ["O", 0.7291, 0.6512, 0.4551], ["Hf", 0.1033, 0.5479, 0.5679], ["Sn", 0.6419, 0.6359, 0.1576], ["Hf", 0.9331, 0.9896, 0.438], ["O", 0.7779, 0.0093, 0.6729], ["O", 0.5303, 0.0291, 0.6946], ["O", 0.3782, 0.9145, 0.8192], ["O", 0.2178, 0.4578, 0.2088], ["O", 0.8373, 0.3514, 0.8817], ["O", 0.027, 0.2154, 0.7833], ["O", 0.4122, 0.8457, 0.0575], ["O", 0.3794, 0.9665, 0.2865], ["O", 0.0369, 0.434, 0.0431], ["O", 0.3708, 0.6164, 0.3156], ["Hf", 0.8337, 0.7496, 0.5784], ["Hf", 0.6107, 0.7906, 0.4351], ["Hf", 0.8552, 0.558, 0.3591], ["Sn", 0.1253, 0.7978, 0.0906], ["O", 0.0137, 0.9168, 0.8239], ["O", 0.044, 0.6526, 0.1764], ["O", 0.2711, 0.109, 0.8736], ["O", 0.8331, 0.3241, 0.6434], ["O", 0.4759, 0.103, 0.0213], ["O", 0.5942, 0.481, 0.2422], ["Hf", 0.8297, 0.9399, 0.8179], ["Hf", 0.3638, 0.6797, 0.9567], ["O", 0.3144, 0.5291, 0.9023], ["O", 0.9608, 0.5673, 0.8829], ["Hf", 0.6862, 0.3426, 0.7314], ["O", 0.8742, 0.0701, 0.9288], ["Sn", 0.6545, 0.0708, 0.5605], ["Sn", 0.4123, 0.468, 0.2045], ["O", 0.1729, 0.2232, 0.209], ["O", 0.1937, 0.8097, 0.2605], ["O", 0.5759, 0.9561, 0.4611], ["O", 0.2321, 0.4877, 0.445]]}, "structure_after_r2scan": {"lattice_angstrom": [[11.235, 0.004, 0.391], [0.004, 11.094, -0.046], [0.391, -0.046, 11.5]], "sites_fractional": [["O", 0.4196, 0.1234, 0.5104], ["Hf", 0.1469, 0.8428, 0.5716], ["Sn", 0.3835, 0.5728, 0.4866], ["O", 0.4648, 0.4279, 0.558], ["Hf", 0.0384, 0.3919, 0.8697], ["Hf", 0.113, 0.2282, 0.628], ["O", 0.1544, 0.9681, 0.0363], ["O", 0.7956, 0.1165, 0.4466], ["O", 0.9713, 0.0013, 0.2668], ["O", 0.3788, 0.3421, 0.3329], ["O", 0.2875, 0.5659, 0.6366], ["O", 0.491, 0.7078, 0.474], ["O", 0.7447, 0.6283, 0.0078], ["Sn", 0.3757, 0.8065, 0.2323], ["O", 0.214, 0.3498, 0.8917], ["Sn", 0.7944, 0.2292, 0.9797], ["Hf", 0.0819, 0.0778, 0.8754], ["Sn", 0.548, 0.8756, 0.7801], ["Hf", 0.1651, 0.6162, 0.2886], ["Hf", 0.877, 0.2746, 0.4919], ["O", 0.5238, 0.718, 0.8747], ["O", 0.7535, 0.6889, 0.2641], ["O", 0.81, 0.8572, 0.4453], ["O", 0.0623, 0.2024, 0.02], ["O", 0.3862, 0.3471, 0.0661], ["Hf", 0.6953, 0.6653, 0.8416], ["Sn", 0.0353, 0.7356, 0.842], ["O", 0.128, 0.9601, 0.4376], ["O", 0.1944, 0.7516, 0.9191], ["Sn", 0.4843, 0.2815, 0.4559], ["O", 0.2896, 0.244, 0.6726], ["O", 0.985, 0.2603, 0.3302], ["O", 0.7885, 0.4018, 0.3948], ["O", 0.8305, 0.4841, 0.1896], ["O", 0.1246, 0.4243, 0.7067], ["Sn", 0.3318, 0.9922, 0.9826], ["O", 0.1691, 0.7007, 0.4623], ["Hf", 0.1532, 0.335, 0.3557], ["Sn", 0.003, 0.1525, 0.1877], ["O", 0.034, 0.5061, 0.3558], ["O", 0.1023, 0.7023, 0.6831], ["O", 0.6729, 0.2295, 0.8542], ["O", 0.6084, 0.2426, 0.3342], ["Sn", 0.2909, 0.0387, 0.4239], ["Hf", 0.3182, 0.4181, 0.7442], ["O", 0.9705, 0.8723, 0.5821], ["O", 0.9355, 0.61, 0.5369], ["O", 0.5514, 0.7767, 0.236], ["O", 0.6423, 0.2957, 0.0711], ["Hf", 0.7176, 0.3356, 0.2364], ["O", 0.6109, 0.2378, 0.5777], ["O", 0.3093, 0.9301, 0.5716], ["O", 0.475, 0.3291, 0.8044], ["O", 0.0433, 0.3603, 0.5215], ["O", 0.8562, 0.7532, 0.777], ["Hf", 0.339, 0.0665, 0.6948], ["O", 0.4765, 0.5916, 0.0817], ["Hf", 0.1986, 0.3348, 0.0667], ["Sn", 0.5113, 0.2611, 0.9603], ["O", 0.6588, 0.7652, 0.6823], ["O", 0.9831, 0.1353, 0.5501], ["O", 0.6805, 0.8942, 0.8878], ["Hf", 0.9264, 0.5706, 0.0613], ["O", 0.154, 0.0504, 0.6932], ["O", 0.2433, 0.6466, 0.1073], ["O", 0.968, 0.7549, 0.0118], ["O", 0.6772, 0.512, 0.7688], ["O", 0.2059, 0.1975, 0.4553], ["O", 0.8359, 0.2103, 0.1493], ["O", 0.7314, 0.6454, 0.478], ["Hf", 0.1028, 0.5456, 0.5673], ["Sn", 0.6354, 0.6337, 0.152], ["Hf", 0.9396, 0.992, 0.4427], ["O", 0.7692, 1.0, 0.6638], ["O", 0.5267, 0.0261, 0.689], ["O", 0.3765, 0.9148, 0.822], ["O", 0.2242, 0.4469, 0.2125], ["O", 0.8693, 0.3829, 0.9451], ["O", 0.024, 0.2247, 0.7903], ["O", 0.3848, 0.8441, 0.0608], ["O", 0.3772, 0.9754, 0.2861], ["O", 0.0631, 0.4491, 0.0474], ["O", 0.3605, 0.6213, 0.3038], ["Hf", 0.8285, 0.7499, 0.5862], ["Hf", 0.6386, 0.7795, 0.3968], ["Hf", 0.8571, 0.5655, 0.36], ["Sn", 0.1199, 0.7924, 0.0918], ["O", 0.0122, 0.9172, 0.8295], ["O", 0.0146, 0.6591, 0.1968], ["O", 0.2635, 0.1088, 0.872], ["O", 0.8201, 0.3258, 0.651], ["O", 0.4708, 0.0953, 0.002], ["O", 0.5894, 0.478, 0.2386], ["Hf", 0.8299, 0.9479, 0.8076], ["Hf", 0.3578, 0.6731, 0.9621], ["O", 0.3487, 0.5371, 0.8639], ["O", 0.9807, 0.5668, 0.8758], ["Hf", 0.657, 0.3428, 0.7173], ["O", 0.8762, 0.0801, 0.9199], ["Sn", 0.6508, 0.0603, 0.551], ["Sn", 0.4127, 0.4624, 0.2031], ["O", 0.1746, 0.2186, 0.2051], ["O", 0.1936, 0.8071, 0.251], ["O", 0.5898, 0.9417, 0.4478], ["O", 0.2299, 0.4842, 0.4407]]}, "run_times": ["r²SCAN and HSE06 on the channel's crystal in our DFT code (4 atoms): 11 s on 16 vCPUs (Intel Xeon).", "melt, quench and vibrations of the glass with PET-MAD, 6 runs (105 atoms): 2,348 to 2,529 s each on 4 vCPUs (AMD EPYC).", "r²SCAN relaxation of the glass in our DFT code, 6 runs (105 atoms): 312 to 804 s each on 16 vCPUs (AMD EPYC, Intel Xeon).", "levels of the glass in our DFT code, once with HSE06 and twice with dielectric-dependent PBE0, 6 runs (105 atoms): 402 to 939 s each on 16 vCPUs (AMD EPYC, Intel Xeon).", "melt and quench of the insulator on the channel with PET-MAD, 10 runs (282 atoms): 832 to 1,632 s each on 16 vCPUs (AMD EPYC, Intel Xeon).", "r²SCAN relaxation of the stack in our DFT code, 10 runs (372 atoms): 363 to 1,098 s each on 16 vCPUs (AMD EPYC, Intel Xeon)."]}